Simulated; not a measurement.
{"formula": "KFe3(SO4)2(OH)6", "space_group": "R-3m", "property": "refractive index and optical absorption", "method": {"name": "r²SCAN+U by independent particles, moved to HSE06's gap, without excitons, local fields, phonons or spin–orbit coupling", "program": "dft", "known_error": "We have no test on magnets, and in our tests on 54 other crystals with direct gaps over 1.2 eV, it missed the refractive index measured below the gap by 3% on average."}, "notes": ["In a magnet one shift for all transitions is crude, and those within an ion's own shell, which colour many such crystals, are missing. Its magnetic order, with its orbitals, has less symmetry than the given structure, and so adds to any difference between polarisations. Domains, or warmth, would average that part out.", "The onsets share the error of HSE06's gap. In our tests on 44 magnetic insulators of 3d metals, HSE06 missed the measured gap, mostly an edge of absorption, by 0.7 eV on average, and was usually too wide.", "Coordinates of k are in the reciprocal axes of the conventional cell.", "The remaining notes are on the crystal's structure and ground state.", "In our tests on oxides, the gap in r²SCAN with a U missed measured ones by 0.5 eV on average, and was about as often too wide as too narrow.", "r²SCAN+U can choose the wrong magnetic order, or give one to a crystal that really has none."], "caution": "Some of these results are doubtful; see the notes after them.", "values": {"refractive_index_at_long_wavelengths": 1.75, "electronic_permittivity": 3.07, "refractive_index_at_589_nm": 1.8, "refractive_index_at_589_nm_by_polarisation": {"across c": 1.82, "along c": 1.75}, "birefringence_at_long_wavelengths": 0.057, "birefringence_at_589_nm": 0.073, "abbe_number": 22, "onset_of_direct_absorption_at_1_per_μm_eV": 3.54, "onset_above_band_gap_eV": 0.28, "onset_of_direct_absorption_at_10_per_μm_eV": 4.08, "direct_absorption_at_589_nm_per_μm": 0, "efficiency_of_an_ideal_solar_cell_0.5_μm_thick_by_direct_absorption_percent": 0.9}, "measured": ["Measured: refractive index 1.82 (jarosite, at 589 nm, mineral).", "Measured: refractive index 1.82 (jarosite, at 589 nm, in the basal plane).", "Measured: refractive index 1.715 (jarosite, single crystal, at 589 nm, along c, 298 K).", "Measured: refractive index 1.82 (jarosite, at 589 nm, single value).", "Measured: refractive index 1.82 (jarosite, single crystal, at 589 nm, in the basal plane, 298 K).", "Measured: refractive index 1.82 (jarosite, at 589 nm).", "Measured: size of the birefringence 0.1 (jarosite, at 589 nm).", "Measured: size of the birefringence 0.105 (jarosite, at 589 nm)."], "structure": {"cell": {"a": 7.335, "c": 17.155}, "sites": [["K", "3a", 0, 0, 0], ["Fe", "9d", 0.5, 0, 0.5], ["H", "18h", 0.1366, 0.8634, 0.5552], ["S", "6c", 0, 0, 0.3092], ["O", "6c", 0, 0, 0.3947], ["O", "18h", 0.1103, 0.8897, 0.7199], ["O", "18h", 0.1273, 0.8727, 0.1356]], "relaxed_in": "r²SCAN+U (U = 2.5 eV on Fe)", "starting_structure": "a calculated one from the Materials Project"}, "ground_state": {"method": "r²SCAN+U", "program": "dft", "energy_above_hull_meV_per_atom": 0, "magnetic_order": "ferrimagnetic", "kind_of_order_is_decided_in_this_method": false}, "notes_on_the_results": {"notes": ["Every transition is moved up by 1.09 eV, which makes the least direct gap 3.49 eV, as in HSE06. The band gap in HSE06 is 3.26 eV, and without a phonon or the flip of a spin nothing is absorbed between the two.", "The transition across r²SCAN+U's least direct gap, at the zone-boundary point k = (0, 0.5, 1), is weak: its Kane energy 2|p|²/m is 0.11 eV, as a mean over polarisations (0.16 across c and 0.00 along c). The first transition at that point whose mean Kane energy is 1 eV or more lies 2.49 eV higher.", "Some polarisation reaches 1 per μm at 3.49 eV, and at 4.13 eV all of them do, a spread of 0.64 eV. By axis, it is first reached at 3.52 eV across c and 4.10 eV along c.", "Up to 10 eV, the mean ε₂, smoothed, has peaks of 2.2 at 5.3 eV, 2.5 at 5.8 eV, 1.2 at 7.1 eV and 1.2 at 8.0 eV.", "The order of its spins splits polarisations that the given structure makes alike, so the spread of the onsets is unsure, and the birefringence may owe something to that order.", "The remaining notes are on the crystal's structure and ground state.", "Learned potentials relaxed some other structures of this formula and put them higher, and DFT didn't calculate them, so one may still be lower.", "The magnetic order is undecided, since the lowest states are too close to rank with confidence.", "The gap depends on the order: in r²SCAN+U and on the same k-points, another state, with opposed spins and no net moment, has a gap that is 0.34 eV wider.", "A non-collinear magnetic order, of which none was calculated, is likely to be lower.", "In its magnetic order, a distortion shifts atoms by up to 0.01 Å, which is averaged out in the structure that is given."]}, "run_times": {"this_property": ["HSE06 single point with band energies (26 atoms, 3×3×3 k-mesh, bands at 7 k-points, spin-polarised): 58 s on 16 vCPUs (AMD EPYC).", "r²SCAN+U single point with independent-particle optics, 2 runs (26 atoms, 6×6×6 k-mesh, spin-polarised): 56 s (1 k-point for the optics, 50 empty bands) and 17 min (80 empty bands) on 16 vCPUs (AMD EPYC).", "Together these used 5.0 vCPU-hours."]}}